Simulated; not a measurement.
{"formula": "RuPdZnSn", "space_group": "Pmmm", "property": "Mössbauer parameters", "of": {"nucleus": "119Sn"}, "method": {"name": "r²SCAN", "program": "dft", "known_error": "In our tests its isomer shifts missed 27 measured ones by 0.12 mm/s on average, and its splittings were typically a quarter off, and too large for tin(II)."}, "notes": ["The parameters are for atoms at rest. Velocities are for the γ ray of 23.87 keV. The splitting has the sign of eQVzz, for the excited level's tabulated quadrupole moment Q of −132 mb (Stone, IAEA, INDC(NDS)-0833, 2021).", "The isomer shift is against CaSnO₃ or SnO₂, from the density at the nucleus by a straight line that is fitted to the measured shifts of 27 sites. How well it ranks similar crystals hasn't been tested.", "Spin–orbit coupling is left out, which can move the gradients at and beside Sn. In our tests it moved some heavy elements' by next to nothing, and Bi's in Bi₂Se₃ by over half."], "values": {"sites": {"Sn": {"isomer_shift_mm_per_s": 1.34, "quadrupole_splitting_mm_per_s": 1.11, "Vzz_1e21_V_per_m2": -12.6, "asymmetry": 0.61, "Vzz_axis": "along b"}}}, "structure": {"cell": {"a": 3.199, "b": 4.333, "c": 4.434}, "sites": [["Ru", "1a", 0, 0, 0], ["Pd", "1g", 0, 0.5, 0.5], ["Zn", "1d", 0.5, 0, 0.5], ["Sn", "1f", 0.5, 0.5, 0]], "relaxed_in": "r²SCAN", "starting_structure": "a calculated one from the Alexandria database"}, "ground_state": {"method": "r²SCAN", "program": "dft", "energy_above_hull_meV_per_atom": 86, "magnetic_order": "none"}, "notes_on_the_results": {"notes": ["By Löwdin's projections, Sn's valence shell holds 1.29 s and 2.87 p electrons, of which the p orbital along the axis of Vzz holds 1.04 electrons, and the two across it 0.92 each on average. These counts move charge from anions to cations, so they compare only between sites with like neighbours, and to about 0.03 electron. In our tests an imbalance of under 0.2 electron followed the gradient poorly. In a few test crystals an s electron was worth about +3.6 mm/s of shift, and a p electron −0.4."]}, "run_times": {"this_property": ["r²SCAN single point with electric field gradients, 2 runs (4 atoms): 10 s (6,084 k-points) and 26 s (16,200 k-points) on 16 vCPUs.", "r²SCAN single point (4 atoms, 3,300 k-points): 33 s on 4 vCPUs (AMD EPYC).", "Together these used 12 vCPU-minutes."]}}